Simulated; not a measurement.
{"title": "Selective deposition: the packing of a layer of BuSH [butanethiol] on Si(100)-(2×1), with one Cl on each dimer atom", "series": [{"series": "Selective deposition: a layer of BuSH [butanethiol] on each surface", "what_changes": "the surface"}, {"series": "Selective deposition: a layer of each inhibitor on Si(100)-(2×1), with one Cl on each dimer atom", "what_changes": "the inhibitor"}], "layer": "a layer of C₄H₉S from BuSH, held by S–Si bonds, in place of some of the face's Cl", "equation": "BuSH + Cl* → C₄H₉S* + HCl", "notation": "A star marks what is bound to the surface.", "method": {"slab": "The slab was cut from the bulk crystal, with 7 atomic layers and an H-capped back. The lowest 2 layers and their H are held. For this record DFT relaxed all but the 32 held atoms of the slab's 80 (Si₅₆H₁₆Cl₈), in a periodic cell of 10.87 by 10.87 Å at 90° (1.18 nm²) that is 32.5 Å high.", "dft": "Plane-wave PAW DFT, with a cutoff of 510 eV (around which the plane waves fade out), a 2×2 mesh of k-points shifted from Γ by 0.5 and 0.5 of a step, Gaussian smearing of 0.01 eV and a dipole correction. Each gas is one molecule in a box, at the same cutoff. Structures were converged on r²SCAN+rVV10's own forces, nearly always to 0.04 eV/Å, and to 0.1 unless a doubt says otherwise, by our optimiser, in which a learned potential only chooses the next point. Each energy is then a single point with a search for lower electronic states, magnetic ones included. The values in HSE06-D3(BJ), optB88-vdW, rev-vdW-DF2 and ωB97M-V are such single points on r²SCAN+rVV10's structures, and not those methods' own minima or saddles.", "form": "Its form is the product of a first reaction on the clean face: condensation of its S–H with the face's Cl.", "search": "Molecules were added one at a time, from 621 starts in all, which the potential PET-MAD (PET-MAD-S 1.6, learned from r²SCAN without spin), with D3(BJ) added, relaxed and ranked. In that search each took the lowest site that was left, and the earlier ones kept theirs, though DFT may have preferred other sites at each coverage. The best were also annealed from 450 K with a second learned potential. At each listed coverage DFT took a few steps from the best few of each search, and relaxed the lowest. A lower packing may exist."}, "known_errors": ["This method's transition states missed our check against measurements: r²SCAN+rVV10 put 18 of 19, mostly of small molecules on silicon and metals, lower against the gas than experiments do, and was off by 0.38 eV on average (76% of their mean size, or 3.7 decades in a rate at 250 °C), and rev-vdW-DF2 by 0.30 eV (59%). A second check judged r²SCAN+rVV10's mean errors by pass marks that we fixed beforehand. Its measurements are mostly of small molecules, and its desorptions mostly of weakly bound ones, near 200 K. The 55 free-energy barriers to desorption from metals were 22% off, mostly too high, which passes, but is no better than guessing one value for all (rev-vdW-DF2 was 30% off, mostly too low, and misses). Without Au and Ag r²SCAN+rVV10's error is 32%, which would miss. The 31 on bare oxides and graphite were 18% off, which passes (rev-vdW-DF2 was 29% off, and misses). The 20 prefactors of desorption were 1.5 decades off, mostly too high, which only just passes, but is no better than guessing one value for all. The 16 free-energy barriers to a first reaction on metals were 26% off, mostly too low, which misses (rev-vdW-DF2 was 26% off, mostly too low, and misses). The 14 free-energy barriers to a layer's decomposition on metals were 51% off, mostly too high, which misses, and is no better than guessing one value for all (rev-vdW-DF2 was 50% off, and misses). The worst was four times too high, in a perfect layer that left its fragments no free site, and 3 more layers gave no value. The 10 chances that a precursor reacts at a collision were 4.2 decades off, too high in 8, which misses, and is no better than guessing one value for all (rev-vdW-DF2 was 4.0 decades off, too high in 8, and misses). About half of those references are our estimates from the dose that saturates a face, whereas the calculation is for its best site. The 12 chances that H₂ or CH₄ reacts at a collision with a metal were 1.6 decades off, too high in 12, which passes (rev-vdW-DF2 was 1.0 decades off, too high in 10, and passes). The 43 full layers' densities were 27% off, which misses. On metals the outcome was right for 42 of 43 molecules that react on heating, and 18 of 27 that leave whole, which misses. Another 5 of its slowest cases hadn't ended. No rate was checked for a precursor of Mo, Ru or Hf, on a native oxide, or for any precursor on a layer.", "Of 30 random early layers that were searched again, twice as hard and from another seed, 28 (nine on conductors) were compared in r²SCAN+rVV10, as the other two had since been given another form. The full layer's count changed in 10 (36%), by one molecule in seven and by two in three, so its density is rough. At the same coverage the mean energy of adding moved by 0.05 eV on average (4% of its mean size), either way. The first molecule's moved by over 0.1 eV in five, and by 0.69 eV (32%) at most.", "Every molecule takes one form, that of the first on the clean face, and counts only if it lies about as close to the face as that. Later reactions, such as further bonds to the face or cross-links, are left out, as are the barriers to adding each molecule. The cell holds a whole number of molecules, so the density comes in steps of 0.85 per nm². A real layer has disorder and gaps that so small a cell can't show.", "Energies are electronic ones, extrapolated to no smearing, with no zero-point, thermal or entropy terms and no spin–orbit coupling. They hold for this slab and coverage, and the slab's size wasn't varied for this case.", "These are calculated steps on ideal slabs, and no forecast of whether or where a film grows, even where the methods agree. A rule that we built on such steps called 22 of 50 published cases of selective deposition rightly (44%), where always saying “no selectivity” gets 25."], "coverages": {"about": "An energy of adding is the equation's, for each molecule that was added since the row before, and is negative where that is favourable. Heights are those of each molecule's top atom above the clean face's four highest heavy atoms. The hidden share and the widest opening (a circle's diameter) are of the molecules' van der Waals spheres, seen from straight above. The spacing is the mean distance to the nearest molecule's foot. Charges are Bader's, for each molecule's largest fragment. All but the energies are r²SCAN+rVV10's.", "in_order": [{"molecules": 0, "per_nm2": 0.0, "dipole_e_Å": -0.66, "levels_from_the_vacuum_eV": {"highest_filled": -6.22, "lowest_empty": -4.71}}, {"molecules": 1, "per_nm2": 0.8, "energy_of_adding_eV": {"r²SCAN+rVV10": 0.08, "rev-vdW-DF2": 0.07, "optB88-vdW": 0.0, "HSE06-D3(BJ)": 0.01, "ωB97M-V": 0.06}, "bonds_to_the_face": {"S–Si": {"for_each_molecule": 1.0, "mean_Å": 2.11}}, "heights_Å": [4.6], "spacing_Å": 10.9, "hidden_share": 0.25, "widest_opening_Å": 8.2, "charge_e": -0.62, "dipole_e_Å": -0.35, "levels_from_the_vacuum_eV": {"highest_filled": -5.73, "lowest_empty": -4.23}}, {"molecules": 2, "per_nm2": 1.7, "bonds_to_the_face": {"S–Si": {"for_each_molecule": 1.0, "mean_Å": 2.12}}, "heights_Å": [4.7, 4.9], "spacing_Å": 3.8, "hidden_share": 0.47, "widest_opening_Å": 5.1, "charge_e": -0.63, "dipole_e_Å": -0.11, "levels_from_the_vacuum_eV": {"highest_filled": -5.31, "lowest_empty": -3.86}}, {"molecules": 3, "per_nm2": 2.5, "bonds_to_the_face": {"S–Si": {"for_each_molecule": 1.0, "mean_Å": 2.13}}, "heights_Å": [4.5, 4.5, 4.8], "spacing_Å": 3.7, "hidden_share": 0.68, "widest_opening_Å": 5.1, "charge_e": -0.64, "dipole_e_Å": 0.06, "levels_from_the_vacuum_eV": {"highest_filled": -5.04, "lowest_empty": -3.6}}, {"molecules": 4, "per_nm2": 3.4, "bonds_to_the_face": {"S–Si": {"for_each_molecule": 1.0, "mean_Å": 2.13}}, "heights_Å": [4.3, 4.6, 4.8, 5.5], "spacing_Å": 3.7, "hidden_share": 0.83, "widest_opening_Å": 2.6, "charge_e": -0.65, "dipole_e_Å": 0.24, "levels_from_the_vacuum_eV": {"highest_filled": -4.76, "lowest_empty": -3.32}}, {"molecules": 5, "per_nm2": 4.2, "bonds_to_the_face": {"S–Si": {"for_each_molecule": 1.0, "mean_Å": 2.13}}, "heights_Å": [4.9, 5.0, 5.1, 5.5, 5.8], "spacing_Å": 3.8, "hidden_share": 0.92, "widest_opening_Å": 1.3, "charge_e": -0.66, "dipole_e_Å": 0.39, "levels_from_the_vacuum_eV": {"highest_filled": -4.59, "lowest_empty": -3.08}}, {"molecules": 6, "per_nm2": 5.1, "bonds_to_the_face": {"S–Si": {"for_each_molecule": 1.0, "mean_Å": 2.14}}, "heights_Å": [5.5, 5.5, 5.6, 5.6, 5.6, 6.1], "spacing_Å": 3.7, "hidden_share": 0.96, "widest_opening_Å": 1.1, "charge_e": -0.66, "dipole_e_Å": 0.55, "levels_from_the_vacuum_eV": {"highest_filled": -4.28, "lowest_empty": -2.83}}, {"molecules": 7, "per_nm2": 5.9, "bonds_to_the_face": {"S–Si": {"for_each_molecule": 1.0, "mean_Å": 2.14}}, "heights_Å": [5.6, 5.7, 5.8, 5.8, 5.8, 6.0, 6.0], "spacing_Å": 3.6, "hidden_share": 0.97, "widest_opening_Å": 1.2, "charge_e": -0.67, "dipole_e_Å": 0.69, "levels_from_the_vacuum_eV": {"highest_filled": -4.16, "lowest_empty": -2.6}}, {"molecules": 8, "per_nm2": 6.8, "is": "the full layer", "bonds_to_the_face": {"S–Si": {"for_each_molecule": 1.0, "mean_Å": 2.14}}, "heights_Å": [5.9, 5.9, 5.9, 5.9, 6.0, 6.0, 6.0, 6.0], "spacing_Å": 3.4, "hidden_share": 1.0, "widest_opening_Å": 0.0, "charge_e": -0.68, "dipole_e_Å": 0.78, "levels_from_the_vacuum_eV": {"highest_filled": -4.09, "lowest_empty": -2.46}}]}, "full_layer": {"criterion": "By our own criterion the layer is full once further molecules would each gain over 0.5 eV less than the first, on average. That is the least limit that we use.", "molecules": 8, "per_nm2": 6.8, "beyond": "The search saw no open site left of the sort that this form needs.", "count_by_each_method_among_the_listed_coverages": {"r²SCAN+rVV10": 8, "rev-vdW-DF2": 8, "optB88-vdW": 8, "HSE06-D3(BJ)": 8, "ωB97M-V": 8}}, "values": [{"quantity": "the energy of adding the first molecule", "eV": {"r²SCAN+rVV10": 0.08, "rev-vdW-DF2": 0.07, "optB88-vdW": 0.0, "HSE06-D3(BJ)": 0.01, "ωB97M-V": 0.06}, "agreement": "The slab's 5 methods with dispersion span 0.08 eV, or 100% of r²SCAN+rVV10's value."}, {"quantity": "the mean energy of adding a molecule, up to the full layer", "eV": {"r²SCAN+rVV10": 0.16, "rev-vdW-DF2": 0.16, "optB88-vdW": 0.04, "HSE06-D3(BJ)": 0.1, "ωB97M-V": 0.09}, "agreement": "The slab's 5 methods with dispersion agree on the sign, and span 0.12 eV, or 75% of r²SCAN+rVV10's value."}], "structure": {"about": "The full layer as r²SCAN+rVV10 relaxed it, in Å, without the hydrogens on carbon. The vacuum lies along +z.", "cell_in_the_plane": [[10.87, 0.0], [0.0, 10.87]], "molecules": ["C 7.70 11.73 21.87; C 7.02 11.36 20.56; C 7.87 11.70 19.33; C 7.26 11.18 18.04; S 8.26 11.75 16.61", "C 4.93 3.50 22.04; C 4.19 3.26 20.74; C 5.06 3.48 19.51; C 4.36 3.22 18.18; S 5.67 3.14 16.92", "C 6.22 7.66 22.04; C 5.98 6.92 20.74; C 6.20 7.79 19.51; C 5.94 7.08 18.19; S 5.87 8.39 16.92", "C 9.01 4.98 21.87; C 8.64 4.31 20.56; C 8.97 5.15 19.33; C 8.46 4.54 18.03; S 9.04 5.54 16.61", "C 10.38 8.93 22.05; C 9.63 8.70 20.74; C 10.51 8.91 19.51; C 9.80 8.66 18.19; S 11.10 8.58 16.92", "C 3.57 -0.46 21.87; C 3.21 -1.14 20.56; C 3.54 -0.29 19.33; C 3.03 -0.90 18.03; S 3.61 0.10 16.61", "C 2.26 6.28 21.87; C 1.59 5.91 20.56; C 2.44 6.24 19.33; C 1.82 5.74 18.03; S 2.82 6.32 16.61", "C 0.77 2.21 22.05; C 0.55 1.46 20.74; C 0.75 2.34 19.51; C 0.51 1.63 18.19; S 0.42 2.95 16.92"], "atoms_of_the_face_that_they_are_bonded_to": "Si 3.11 4.98 14.95; Si 5.98 7.54 14.96; Si 2.27 0.39 14.94; Si 4.83 3.27 14.96; Si 7.70 5.83 14.94; Si 10.26 8.70 14.96; Si 8.55 10.42 14.94; Si 0.55 2.11 14.96"}, "notes_on_the_results": {"doubts": ["By r²SCAN+rVV10 this form wouldn't be taken up in 100 s at 100 Pa and then stay for a second, between 100 and 300 °C, so the layer may not form.", "At 200 °C, with the inhibitor at 100 Pa and what it gives off at 0.1 Pa, this layer's free energy is about 0.9 eV a cell above that of a layer of 3 molecules, by r²SCAN+rVV10 and a lone molecule's thermal terms. So it would fill only with more of the inhibitor, or less of that gas."]}, "run_times": ["search for a layer's packing with the learned potential PET-MAD and D3(BJ), 9 runs (94 to 206 atoms): 2 to 553 s each on 32 vCPUs (AMD EPYC).", "r²SCAN+rVV10 relaxation, with the learned potential PET-MAD choosing the steps, 3 runs (80 to 171 atoms): 22 to 138 s each on 16 vCPUs (AMD EPYC).", "r²SCAN+rVV10 single point, with a search for lower electronic states, 11 runs (80 to 184 atoms): 68 to 201 s each on 16 vCPUs (AMD EPYC, Intel Xeon).", "anneals by molecular dynamics, and relaxations with a learned potential, and not DFT, 8 runs (93 to 184 atoms): 112 to 185 s each on one shared H100.", "r²SCAN+rVV10 start of a relaxation, with the learned potential PET-MAD choosing the steps, 40 runs (93 to 184 atoms): 33 to 215 s each on 16 vCPUs (AMD EPYC, Intel Xeon).", "r²SCAN+rVV10 relaxation of a molecule in the DFT code, with the learned potential PET-MAD choosing the steps, 2 runs (2 to 15 atoms): 16 to 36 s each on 8 vCPUs (AMD EPYC).", "r²SCAN+rVV10 single point of a molecule in the DFT code, with a search for lower electronic states, 2 runs (2 to 15 atoms): 16 to 39 s each on 8 vCPUs (AMD EPYC).", "search for a layer's weakest molecule with the learned potential PET-MAD and D3(BJ) (192 atoms): 283 s on 16 vCPUs (AMD EPYC).", "rev-vdW-DF2 single point, with a search for lower electronic states, 10 runs (80 to 184 atoms): 48 to 274 s each on 16 vCPUs (AMD EPYC, Intel Xeon).", "optB88-vdW single point, with a search for lower electronic states, 10 runs (80 to 184 atoms): 51 to 371 s each on 16 vCPUs (AMD EPYC, Intel Xeon).", "HSE06-D3(BJ) single point, with a search for lower electronic states, 10 runs (80 to 184 atoms): 440 to 1,563 s each on 16 vCPUs (AMD EPYC, Intel Xeon).", "ωB97M-V single point, with a search for lower electronic states, 10 runs (80 to 184 atoms): 1,723 to 5,860 s each on 16 vCPUs (AMD EPYC, Intel Xeon).", "rev-vdW-DF2 single point of a molecule in the DFT code, with a search for lower electronic states, 2 runs (2 to 15 atoms): 28 to 30 s each on 8 vCPUs (AMD EPYC, Intel Xeon).", "optB88-vdW single point of a molecule in the DFT code, with a search for lower electronic states, 2 runs (2 to 15 atoms): 29 to 30 s each on 8 vCPUs (AMD EPYC, Intel Xeon).", "HSE06-D3(BJ) single point of a molecule in the DFT code, with a search for lower electronic states, 2 runs (2 to 15 atoms): 26 to 31 s each on 8 vCPUs (AMD EPYC, Intel Xeon).", "ωB97M-V single point of a molecule in the DFT code, with a search for lower electronic states, 2 runs (2 to 15 atoms): 62 to 92 s each on 8 vCPUs (AMD EPYC, Intel Xeon)."]}